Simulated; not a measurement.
{"formula": "Zr23S32", "space_group": "P1", "property": "orbital make-up of the electronic states", "method": {"name": "r²SCAN, with Löwdin's projections of the states", "program": "our DFT code", "known_error": "In our tests on 61 crystals, our DFT code and VASP agreed within 0.05 eV on a centre and 1 point on a share nine times in ten, but another choice of orbitals often changes a share by 10 to 60% of itself, and typically moves a centre by 0.1 eV, or by 0.3 for an early metal's d and 0.7 for a metal's p."}, "notes": ["Our DFT code projects the states on free atoms' orbitals, made orthogonal by Löwdin's method, and our own script averages over energy, so counts and shares are approximate.", "A shell's centre is the mean energy of the middle 80% of its filled states, over all its element's atoms, and its marks are the means around their 10% and 90% points. Its count includes its share of the bonds, so a formally empty shell has one too.", "Energies are from the Fermi level, and states are counted down to −17 eV. A shell may have gaps between its marks, so its centre is a mean and needn't be a level. Weight in a distant band can pull a mark far out, and the centre too.", "Densities of states are of both spins, and are converged to about 5%, except beside narrow peaks and in dips. Those at the Fermi level are averaged over about 0.1 eV, so beside a steep edge they take in its tail.", "The rest of the states lies in shells that aren't named, such as most elements' outer s, or in no orbital, as between the atoms. Most metals' empty p shells aren't projected on, so their neighbours' counts and shares take in part of that weight."], "caution": "The crystal's structure or ground state is in some doubt; see the notes after the results.", "structure": {"cell": {"a": 7.309, "b": 7.325, "c": 20.822, "alpha": 89.9, "beta": 90.27, "gamma": 90.64}, "sites": [["Zr", "1a", 0, 0, 0], ["Zr", "1a", 0.056, 0.4905, -0.0084], ["Zr", "1a", 0.0212, 0.9917, 0.2398], ["Zr", "1a", 0.0232, 0.4699, 0.5052], ["Zr", "1a", 0.0108, 0.9883, 0.499], ["Zr", "1a", 0.0337, 0.4809, 0.2435], ["Zr", "1a", 0.0391, 0.4952, 0.749], ["Zr", "1a", 0.2619, 0.2396, 0.1272], ["Zr", "1a", 0.2528, 0.2456, 0.6163], ["Zr", "1a", 0.2829, 0.7346, 0.872], ["Zr", "1a", 0.2924, 0.7278, 0.3696], ["Zr", "1a", 0.2823, 0.2558, 0.3664], ["Zr", "1a", 0.5209, 0.9778, 0.7512], ["Zr", "1a", 0.5119, 0.5068, 0.752], ["Zr", "1a", 0.5541, 0.9899, 0.9934], ["Zr", "1a", 0.547, 0.9878, 0.5028], ["Zr", "1a", 0.4952, 0.502, 0.9915], ["Zr", "1a", 0.7652, 0.7416, 0.371], ["Zr", "1a", 0.7814, 0.245, 0.6187], ["Zr", "1a", 0.7889, 0.2263, 0.8765], ["Zr", "1a", 0.7811, 0.7549, 0.1265], ["Zr", "1a", 0.7728, 0.7603, 0.6146], ["Zr", "1a", 0.7983, 0.2146, 0.1203], ["S", "1a", 0.0254, 0.4929, 0.8709], ["S", "1a", 0.0264, 0.9895, 0.8768], ["S", "1a", 0.0263, 0.9903, 0.6233], ["S", "1a", 0.0272, 0.5113, 0.6256], ["S", "1a", 0.0314, 0.4996, 0.1198], ["S", "1a", 0.052, 0.9656, 0.1214], ["S", "1a", 0.2736, 0.2399, 0.7443], ["S", "1a", 0.2696, 0.7409, 0.2492], ["S", "1a", 0.2626, 0.7547, 0.7455], ["S", "1a", 0.2728, 0.7645, -0.0007], ["S", "1a", 0.2816, 0.2258, 0.9969], ["S", "1a", 0.269, 0.7428, 0.4954], ["S", "1a", 0.2831, 0.2356, 0.493], ["S", "1a", 0.2907, 0.2362, 0.2471], ["S", "1a", 0.5126, 0.9954, 0.6255], ["S", "1a", 0.5242, 0.9886, 0.119], ["S", "1a", 0.5362, 0.4798, 0.1171], ["S", "1a", 0.5238, 0.4921, 0.6245], ["S", "1a", 0.53, 0.4883, 0.8716], ["S", "1a", 0.5256, 0.9931, 0.8715], ["S", "1a", 0.5335, 0.4853, 0.3708], ["S", "1a", 0.5286, -0.0064, 0.3748], ["S", "1a", 0.771, 0.7344, 0.2479], ["S", "1a", 0.7685, 0.719, 0.4935], ["S", "1a", 0.7686, 0.2448, 0.4947], ["S", "1a", 0.773, 0.2678, -0.0016], ["S", "1a", 0.7779, 0.7239, 0.9964], ["S", "1a", 0.7824, 0.24, 0.2435], ["S", "1a", 0.777, 0.7448, 0.7437], ["S", "1a", 0.7723, 0.2445, 0.7471], ["S", "1a", 1.021, 0.4872, 0.3723], ["S", "1a", 1.0305, -0.0104, 0.3704]], "relaxed_in": "r²SCAN", "starting_structure": "a calculated one from the Materials Project"}, "values": {"filled_shells": {"Zr 4d": {"electrons_per_atom": 3.0, "centre_eV": null, "lower_mark_eV": null, "upper_mark_eV": -0.5}, "S 3p": {"electrons_per_atom": 4.6, "centre_eV": -4.72, "lower_mark_eV": -6.4, "upper_mark_eV": -2.9}}, "states_at_the_fermi_level_per_eV_per_atom": 0.29, "mean_states_per_eV_per_atom_in_ranges_from_the_fermi_level": {"−1.5 to 0 eV": 0.3, "−0.3 to 0 eV": 0.34, "0 to 0.3 eV": 0.32, "0 to 1.5 eV": 0.62}, "shares_at_the_fermi_level_percent": {"Zr 4d": 81, "S 3p": 13, "the rest": 6}, "states_at_the_fermi_level_per_eV_per_atom_of_its_element": {"Zr 4d": 0.57, "S 3p": 0.066}}, "ground_state": {"method": "r²SCAN", "program": "our DFT code", "energy_above_hull_meV_per_atom": 58, "magnetic_order": "none"}, "notes_on_the_results": {"notes": ["Part of Zr 4d lies far down, among the s bands, which pull its lower mark down to −10.1 eV, and can pull its centre too, which comes out at −3.85 eV, so neither is given as a value.", "Within 1.5 eV of the Fermi level the density of states, per eV and atom and averaged over about 0.1 eV, is highest (0.95) at the upper end of that range. Within 1.5 eV of the Fermi level it is lowest (0.17) at the lower end of that range.", "The remaining notes are on the crystal's structure and ground state.", "The crystal's relaxation moved far from the starting structure."]}, "run_times": {"this_property": ["Our DFT code, r²SCAN single point with density of states (55 atoms, 75 k-points, 324-point k-mesh for the density of states): 25 min on 16 vCPUs (AMD EPYC)."]}}